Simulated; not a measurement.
{"material": "amorphous SiO₂/largely crystalline HfO₂ with an oxide layer of 75% Lu and 25% Sn", "family": "dipole layers between amorphous silica and largely crystalline hafnia", "design": {"dopant": "Sn", "codopant": "Lu", "share": 75}, "added_cations_1e14_per_cm2": {"Lu": 5.44, "Sn": 1.81}, "method": "Learned potentials made this structure. NEP89 quenched the two films, and PET-MAD relaxed them, and then, with every mass set to 25 u, melted the middle of the stack at 5000 K, held it at 3200 K for 4.5 ps, cooled it to 1400 K in 9 ps and then to 100 K, and relaxed it. r²SCAN at 500 eV (PAW, Γ point, dipole correction) then relaxed it for up to 12 steps, towards 0.12 eV/Å. Atoms tagged 0 stayed where the potentials put them, and those tagged 2 moved as one body. The undoped stacks' and crystalline oxides' values were calculated beforehand in the DFT code, with the same PAW files. A threshold shift is the vacuum step of a blank, which is the same stack with a layer of HfO₂, less this stack's.", "check_against_measurements": "This method missed its check: for six elements, differences between mean shifts were 0.32 V off, where 0.25 was allowed and predicting no change gives 0.44. That supports a large change's direction, and not its size. The other quantities are unchecked. No measured shift was compared for Lu. No measured shift was compared for Sn.", "limits": "There is no silicon channel, gate metal or fixed charge, and the layer was put at the interface by hand. The potentials have no explicit long-range electrostatics. PET-MAD's energies favour large dipoles more than r²SCAN's do, so it probably exaggerates differences between layers. The slab's free faces can set its gap. The melt's height is fixed by an assumed volume for each oxide, which the added thickness mostly repeats.", "note": "This is one small glass. Its step scatters from glass to glass by 0.6 to 1.2 V, depending on the layer, so only the mean of many is a prediction. A state's shares are as the DFT code divides it among the atoms, and another division would give other shares.", "zero_of_the_shifts": "The blank only adds HfO₂ to HfO₂, which should shift nothing, yet its vacuum step lies 0.26 ± 0.05 V from that of the stack with no layer, for an unknown cause. So the zero of these shifts is unsure by about that much, and those from the blank were mostly more negative than the measured ones.", "threshold_shift_of_all_cells_V": {"mean": -0.332, "standard_error": 0.072, "cells": 120, "mean_from_the_stack_with_no_layer": -0.061}, "r2SCAN": {"vacuum_step_hafnia_less_silica_eV": -1.697, "slab_gap_eV": 3.368, "highest_filled_state_shares": {"O": 0.94, "Si": 0.03, "Hf": 0.0, "Lu": 0.03, "Sn": 0.0}, "lowest_empty_state_shares": {"O": 0.54, "Si": 0.03, "Hf": 0.03, "Lu": 0.02, "Sn": 0.37}, "threshold_shift_V": 0.153, "largest_force_left_eV_per_angstrom": 0.108, "dopants": {"Lu": {"effective_coordination_number": 5.21, "oxygen_bond_angstrom": 2.223, "share_of_its_oxygens_on_Si": 0.36, "share_of_its_oxygens_on_Hf": 0.75}, "Sn": {"effective_coordination_number": 4.82, "oxygen_bond_angstrom": 2.016, "share_of_its_oxygens_on_Si": 0.2, "share_of_its_oxygens_on_Hf": 0.8}}, "Si_O_Si_bridges": 43, "oxygens_on_one_Si": 11, "O_O_bonds": 0}, "structure_from_the_learned_potentials": {"cell_angstrom": [10.5, 10.5, 29.0], "elements": "O Si Si Si O O O Si O O O O O O O Si O O Si Si O O Si O O Si O O Si O Si O Si O Si O O O Si O O O O O Si Si O O O Si O O O O Si O O Si O O O O O Si O Si O Si Si Si O O O O O Hf O Hf O O Hf Hf Hf Hf Hf O O O Hf O O O O Hf O Hf O O O O O O O O O O O O O Hf O Hf Hf O Hf Hf O O O O Hf Hf O O O Hf O O Hf O Hf Hf Hf O O O Hf O O O O Hf O O Lu O Lu Sn O O Lu O Lu O O Lu O Lu O O O O O O Sn", "tags": "111010100110101011000100100011101000011111101111011010101000010100111010111121111111212121222221221212221222122122211111211122211122221122122121111111111111111111111", "positions_angstrom": [[1.35, 8.116, 9.98], [6.777, 9.594, 10.4], [1.699, 9.569, 10.624], [6.634, 8.382, 7.419], [4.883, 6.93, 12.774], [3.826, 2.789, 8.734], [6.51, 8.29, 11.28], [9.465, 2.589, 8.187], [0.504, 2.255, 7.723], [5.128, 1.487, 12.746], [0.244, 5.427, 10.029], [0.215, 10.23, 7.681], [5.608, 0.159, 10.645], [9.564, 5.928, 6.0], [5.217, 0.575, 16.588], [0.152, 10.073, 6.045], [0.597, 8.576, 17.266], [6.504, 3.052, 10.843], [8.408, 1.641, 5.75], [4.251, 2.934, 7.195], [5.741, 6.997, 7.421], [7.473, 7.094, 13.335], [5.97, 5.375, 7.342], [7.142, 5.053, 6.278], [6.613, 5.68, 11.169], [5.689, 0.572, 6.012], [8.088, 7.968, 6.876], [10.138, 7.206, 8.31], [0.205, 3.891, 10.556], [2.07, 7.222, 13.862], [5.932, 4.491, 10.311], [8.391, 1.663, 7.385], [3.324, 3.109, 10.227], [6.766, 9.087, 8.862], [2.854, 0.858, 6.058], [1.548, 0.157, 5.386], [4.211, 0.313, 5.342], [1.137, 0.426, 9.872], [0.064, 7.055, 9.895], [5.703, 5.499, 15.3], [4.313, 4.382, 10.595], [3.485, 4.458, 14.298], [1.758, 3.46, 10.346], [4.683, 4.481, 6.895], [8.404, 0.409, 12.558], [4.25, 0.374, 11.527], [8.182, 3.796, 15.199], [9.684, 2.816, 9.803], [3.076, 2.492, 6.133], [6.351, 6.94, 12.117], [9.768, 7.448, 11.256], [6.43, 4.784, 8.778], [9.928, 0.847, 12.91], [9.149, 4.119, 7.791], [7.375, 8.377, 14.379], [2.651, 0.53, 7.668], [3.278, 9.743, 10.724], [9.586, 7.378, 6.777], [9.504, 0.503, 5.352], [8.792, 3.213, 5.352], [6.974, 1.133, 5.162], [3.482, 1.744, 11.041], [6.045, 9.573, 6.507], [6.273, 2.565, 12.381], [5.433, 1.809, 7.049], [8.686, 4.574, 6.297], [10.251, 3.786, 12.107], [5.079, 4.247, 14.537], [0.851, 0.199, 13.416], [1.196, 0.878, 8.302], [8.113, 10.355, 11.044], [10.424, 8.464, 5.88], [2.762, 10.397, 18.459], [5.166, 4.959, 19.634], [10.179, 3.34, 18.36], [9.996, 4.776, 19.706], [10.151, 1.298, 22.023], [3.34, 4.105, 19.786], [4.981, 7.697, 20.24], [8.496, 2.521, 20.202], [3.865, 8.221, 13.857], [6.901, 2.166, 16.486], [10.191, 1.553, 19.413], [6.534, 6.548, 19.557], [6.651, 5.077, 23.412], [1.36, 2.325, 20.224], [4.902, 9.029, 23.776], [4.787, 2.491, 20.158], [4.902, 7.661, 22.306], [7.077, 9.302, 17.877], [3.146, 3.827, 21.826], [6.65, 6.545, 22.017], [10.154, 3.826, 21.829], [10.15, 5.076, 23.414], [3.149, 1.298, 22.02], [4.323, 1.247, 18.291], [4.898, 3.78, 23.776], [1.403, 9.026, 23.778], [3.386, 9.264, 15.599], [10.15, 6.546, 22.021], [6.457, 1.702, 18.439], [1.403, 3.779, 23.788], [1.4, 0.968, 23.838], [8.4, 0.972, 23.837], [0.318, 0.909, 17.55], [8.397, 6.224, 23.835], [6.658, 3.824, 21.828], [4.902, 0.97, 23.83], [3.251, 3.058, 18.116], [4.901, 2.411, 22.305], [6.658, 9.074, 21.823], [7.137, 9.773, 19.765], [1.4, 7.66, 22.303], [1.4, 6.222, 23.836], [8.401, 7.663, 22.304], [1.383, 6.918, 18.233], [8.016, 9.66, 13.568], [7.93, 7.921, 20.131], [2.07, 1.163, 13.611], [1.625, 7.861, 20.076], [10.151, 10.323, 23.409], [3.354, 8.881, 19.699], [5.26, 2.802, 15.331], [9.996, 6.251, 18.439], [3.152, 6.546, 22.021], [6.653, 10.326, 23.408], [10.153, 9.075, 21.822], [8.947, 10.454, 19.292], [6.697, 3.405, 19.554], [7.966, 5.106, 19.846], [1.4, 2.413, 22.312], [8.403, 2.415, 22.31], [3.15, 10.322, 23.407], [8.406, 3.78, 23.787], [0.771, 3.542, 15.014], [8.348, 7.972, 15.601], [3.15, 5.075, 23.412], [6.654, 1.297, 22.018], [5.059, 10.17, 19.45], [4.902, 6.223, 23.838], [8.404, 9.029, 23.779], [1.791, 5.372, 14.782], [3.15, 9.074, 21.821], [1.821, 5.52, 16.704], [7.475, 5.667, 16.305], [7.66, 1.836, 12.874], [3.976, 1.016, 14.655], [9.63, 3.886, 13.923], [3.374, 7.784, 18.016], [1.632, 5.169, 19.555], [10.41, 7.751, 13.219], [0.539, 9.762, 14.742], [9.041, 9.701, 17.083], [5.819, 8.557, 14.86], [2.625, 1.348, 16.294], [1.351, 2.928, 16.987], [10.317, 5.806, 14.096], [5.219, 8.717, 16.98], [8.264, 0.883, 16.134], [6.331, 6.853, 17.656], [1.068, 9.527, 12.199], [4.076, 9.932, 12.972], [5.948, 3.94, 13.175], [7.088, 3.951, 17.585], [1.732, 10.072, 16.612]]}, "structure_after_r2SCAN": {"cell_angstrom": [10.5, 10.5, 29.0], "elements": "O Si Si Si O O O Si O O O O O O O Si O O Si Si O O Si O O Si O O Si O Si O Si O Si O O O Si O O O O O Si Si O O O Si O O O O Si O O Si O O O O O Si O Si O Si Si Si O O O O O Hf O Hf O O Hf Hf Hf Hf Hf O O O Hf O O O O Hf O Hf O O O O O O O O O O O O O Hf O Hf Hf O Hf Hf O O O O Hf Hf O O O Hf O O Hf O Hf Hf Hf O O O Hf O O O O Hf O O Lu O Lu Sn O O Lu O Lu O O Lu O Lu O O O O O O Sn", "tags": "111010100110101011000100100011101000011111101111011010101000010100111010111121111111212121222221221212221222122122211111211122211122221122122121111111111111111111111", "positions_angstrom": [[1.432, 8.103, 9.904], [6.827, 9.619, 10.369], [1.794, 9.552, 10.543], [6.634, 8.382, 7.419], [4.925, 6.907, 12.713], [3.826, 2.789, 8.734], [6.523, 8.351, 11.296], [9.465, 2.589, 8.187], [0.504, 2.255, 7.723], [5.222, 1.504, 12.673], [0.308, 5.435, 9.983], [0.215, 10.23, 7.681], [5.693, 0.224, 10.574], [9.564, 5.928, 6.0], [5.307, 0.58, 16.432], [0.152, 10.073, 6.045], [0.663, 8.57, 17.09], [6.58, 3.055, 10.771], [8.408, 1.641, 5.75], [4.251, 2.934, 7.195], [5.741, 6.997, 7.421], [7.537, 7.075, 13.254], [5.97, 5.375, 7.342], [7.142, 5.053, 6.278], [6.662, 5.71, 11.101], [5.689, 0.572, 6.012], [8.088, 7.968, 6.876], [10.138, 7.206, 8.31], [0.236, 3.902, 10.508], [2.136, 7.217, 13.77], [5.962, 4.492, 10.301], [8.391, 1.663, 7.385], [3.35, 3.114, 10.226], [6.766, 9.087, 8.862], [2.854, 0.858, 6.058], [1.548, 0.157, 5.386], [4.211, 0.313, 5.342], [1.166, 0.417, 9.865], [0.13, 7.061, 9.866], [5.814, 5.502, 15.194], [4.352, 4.369, 10.615], [3.598, 4.472, 14.142], [1.786, 3.456, 10.342], [4.683, 4.481, 6.895], [8.519, 0.401, 12.435], [4.317, 0.386, 11.426], [8.249, 3.781, 15.115], [9.697, 2.818, 9.797], [3.076, 2.492, 6.133], [6.393, 6.953, 12.06], [9.876, 7.469, 11.245], [6.43, 4.784, 8.778], [10.047, 0.829, 12.749], [9.149, 4.119, 7.791], [7.46, 8.388, 14.249], [2.651, 0.53, 7.668], [3.374, 9.753, 10.584], [9.586, 7.378, 6.777], [9.504, 0.503, 5.352], [8.792, 3.213, 5.352], [6.974, 1.133, 5.162], [3.512, 1.749, 11.032], [6.045, 9.573, 6.507], [6.384, 2.556, 12.303], [5.433, 1.809, 7.049], [8.686, 4.574, 6.297], [10.28, 3.834, 12.052], [5.185, 4.258, 14.426], [0.956, 0.198, 13.29], [1.196, 0.878, 8.302], [8.202, 10.35, 10.932], [10.424, 8.464, 5.88], [2.808, 10.403, 18.301], [5.232, 4.981, 19.452], [10.221, 3.331, 18.152], [10.051, 4.771, 19.494], [10.205, 1.324, 21.815], [3.421, 4.143, 19.583], [5.042, 7.716, 20.039], [8.565, 2.552, 20.005], [3.915, 8.244, 13.731], [6.978, 2.16, 16.346], [10.25, 1.562, 19.227], [6.609, 6.568, 19.392], [6.705, 5.103, 23.204], [1.421, 2.344, 20.013], [4.957, 9.055, 23.568], [4.829, 2.506, 19.959], [4.957, 7.687, 22.098], [7.152, 9.332, 17.693], [3.201, 3.852, 21.618], [6.705, 6.571, 21.809], [10.209, 3.852, 21.621], [10.205, 5.101, 23.207], [3.203, 1.323, 21.813], [4.377, 1.257, 18.105], [4.952, 3.806, 23.569], [1.458, 9.052, 23.57], [3.457, 9.28, 15.464], [10.204, 6.571, 21.814], [6.538, 1.678, 18.304], [1.457, 3.805, 23.581], [1.454, 0.994, 23.63], [8.455, 0.998, 23.629], [0.383, 0.9, 17.377], [8.452, 6.25, 23.628], [6.712, 3.85, 21.621], [4.956, 0.996, 23.622], [3.345, 3.094, 17.927], [4.956, 2.437, 22.097], [6.713, 9.1, 21.615], [7.184, 9.819, 19.564], [1.455, 7.686, 22.095], [1.454, 6.248, 23.628], [8.456, 7.688, 22.096], [1.439, 6.91, 18.039], [8.135, 9.649, 13.438], [7.99, 7.956, 19.932], [2.159, 1.168, 13.517], [1.668, 7.864, 19.874], [10.205, 10.348, 23.201], [3.404, 8.874, 19.504], [5.328, 2.819, 15.228], [10.052, 6.21, 18.178], [3.207, 6.572, 21.813], [6.708, 10.352, 23.2], [10.207, 9.101, 21.614], [9.004, 10.478, 19.117], [6.758, 3.419, 19.372], [8.035, 5.127, 19.661], [1.454, 2.439, 22.104], [8.457, 2.441, 22.102], [3.204, 10.348, 23.2], [8.46, 3.806, 23.579], [0.87, 3.526, 14.867], [8.458, 8.0, 15.458], [3.204, 5.1, 23.205], [6.709, 1.322, 21.81], [5.104, 10.165, 19.238], [4.957, 6.248, 23.631], [8.459, 9.055, 23.571], [1.892, 5.353, 14.624], [3.204, 9.1, 21.613], [1.934, 5.51, 16.533], [7.601, 5.688, 16.18], [7.768, 1.813, 12.776], [4.072, 1.021, 14.538], [9.697, 3.902, 13.862], [3.425, 7.775, 17.83], [1.683, 5.17, 19.357], [10.478, 7.789, 13.225], [0.613, 9.772, 14.619], [9.123, 9.72, 16.924], [5.905, 8.589, 14.719], [2.717, 1.351, 16.181], [1.445, 2.944, 16.845], [10.374, 5.813, 14.05], [5.3, 8.717, 16.829], [8.341, 0.89, 15.96], [6.42, 6.88, 17.494], [1.221, 9.497, 12.131], [4.152, 9.94, 12.844], [6.09, 3.938, 13.095], [7.147, 3.949, 17.436], [1.796, 10.078, 16.458]]}, "run_times": ["melt and quench of 2 cells with the learned potential PET-MAD, 64 runs (165 atoms): 3,863 to 7,156 s each on 4 vCPUs (AMD EPYC).", "r²SCAN relaxation, 128 runs (165 atoms): 141 to 1,082 s each on 16 vCPUs (AMD EPYC, Intel Xeon).", "HSE06 single point, 4 runs (165 atoms): 471 to 678 s each on 16 vCPUs (AMD EPYC)."]}